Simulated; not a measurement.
{"formula": "Tl3La2MnS6", "space_group": "C2/m", "property": "magnetic ground state among collinear orders", "method": {"name": "r²SCAN+rVV10", "program": "dft", "known_error": "On insulators without a U in our tests, it told rightly whether a magnet has a net moment or is an antiferromagnet in 124 of 135, missed measured ordered moments by 0.4 μB on average, and gave an order to 9 of 22 that really have none. Its competing phases and elements may have used any of our builds. Put on one zero, their energies agreed within 0.13 meV per atom in nine of ten, but about one magnetic run in fifty ended in another state."}, "notes": ["The moments are spins alone, and a site's is that within a sphere whose radius is about 0.4 of its atom's shortest bond.", "A label such as S2 counts that element's sites, in the structure's order.", "The values with spin–orbit coupling rest on a further run, with no atom moved and the spins started along c. All the others leave it out.", "Without a U, the gap in r²SCAN+rVV10 of a compound with moments on an open d shell can be several times too narrow."], "caution": "Some of these results are doubtful; see the notes after them.", "structure": {"cell": {"a": 7.146, "b": 11.93, "c": 7.759, "beta": 108.71}, "sites": [["Tl", "2a", 0, 0, 0], ["Tl", "4g", 0, 0.3278, 0], ["La", "4h", 0, 0.1647, 0.5], ["Mn", "2d", 0, 0.5, 0.5], ["S", "4i", 0.2552, 0, 0.7319], ["S", "8j", 0.2077, 0.3566, 0.6864]], "relaxed_in": "r²SCAN+rVV10", "starting_structure": "a calculated one from the Alexandria database"}, "values": {"magnetic_order": "antiferromagnetic", "kind_of_order_is_decided_in_this_method": true, "net_moment_μB_per_formula_unit": 0.0, "site_moments_μB": {"Mn": [3.75, -3.75], "S2": [0.04, -0.04]}, "with_spin_orbit": {"sizes_of_spin_moments_μB": {"Mn": 3.75}}, "without_it_on_the_same_k_points": {"sizes_of_spin_moments_μB": {"Mn": 3.75}}, "list_of_orders": [{"order": "the ground state's order (spins opposed in all of the Mn–Mn pairs at 6.95 Å and all at 7.76 Å)", "energy_meV_per_magnetic_atom": -13.4}, {"order": "spins opposed in half of the Mn–Mn pairs at 6.95 Å and none at 7.76 Å", "energy_meV_per_magnetic_atom": -10.5}, {"order": "spins opposed in none of the Mn–Mn pairs at 6.95 Å and all at 7.76 Å", "energy_meV_per_magnetic_atom": -9.7}, {"order": "spins opposed in half of the Mn–Mn pairs at 6.95 Å and all at 7.76 Å", "energy_meV_per_magnetic_atom": -0.3}, {"order": "parallel spins", "energy_meV_per_magnetic_atom": 0}]}, "ground_state": {"method": "r²SCAN+rVV10", "program": "dft", "energy_above_hull_meV_per_atom": 74}, "notes_on_the_results": {"notes": ["By their coarse meshes of k-points, the list's energies can be several meV off.", "Spins are opposed in all of the Mn–Mn pairs at 6.95 Å and in none at 7.15 Å. With its spins parallel, the net moment is 4.00 μB per formula unit, which counts the spin outside the spheres too.", "This is the lowest state found from six collinear starts. The list's distances and energies, per Mn, are from rougher runs with fewer k-points, on the structure relaxed from parallel spins. With the two compared states relaxed and with the full k-points, this state lies 9.3 meV per Mn below parallel spins. The list leaves out further states, from +2.4 up."]}}